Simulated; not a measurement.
{"material": "amorphous Al₆₆Li₃₄ oxide", "family": "silicate glasses and oxynitrides", "design": {"base": "Al", "second": "Li", "second_percent": 34, "third": null, "third_percent": 0, "fourth": null, "fourth_percent": 0, "nitrogen": 0}, "nominal_atomic_percent": {"Al": 30.56, "Li": 15.74, "O": 53.7}, "method": "One cell of this glass, which learned potentials quenched from the melt and DFT then relaxed. One cell's values scatter about the glass's. Springs kept the hot anions from pairing. So fast a quench leaves more disorder than a real glass has, and the composition may really crystallise or unmix. VASP then calculated the cells in r²SCAN+rVV10 at one k-point, without spin. A cell counts as relaxed if no force is over 0.15 eV/Å. A learned potential proposes how the ions follow a strain or a field, and directions in which it slides are pinned. That can leave one cell's modulus a fifth too high. The moduli are Voigt's averages, an upper bound. Neighbours are counted within 1.32 times the cation's usual distance to its three nearest anions, and their means are over the cations. The mean bond length averages each kind of bond's median. The formation energy is from the elements' crystals and molecules, whose runs had their own cutoff and k-meshes, with no correction. The electrons' responses are plain r²SCAN's. The spectrum is of independent electrons on a finer mesh, with the empty bands raised by HSE06's shift. Tauc's line is fitted where α is 30,000 to 200,000 per cm, and no gap is given where it ends well below the cells' lowest transitions. The index is at 633 nm, from ε∞ in a finite field, with that spectrum's dispersion.", "check_against_measurements": {"summary": "Against measurements on dense films and bulk glasses of oxides and oxynitrides, this method's mean error, and its root-mean-square error in a change, were: density 1% low and 5% (45 cases); Young's modulus 18% low and 21% (29 cases); index 1% high and 3% (34 cases); dielectric constant κ 3% low and 37% (76 cases); Tauc gap 13% low and 23% (31 cases, and 1 with no value). Over amorphous materials of all sorts, they were 1% high and 2% for 50 bond lengths, and 1% high and 13% for 53 coordination numbers. No formation energy or thermal conductivity was compared.", "properties": {"density": {"bar": "met", "least_change_taken_as_resolved": "12%"}, "Young's modulus": {"bar": "missed, with an error in a change of 21% (23% among films), against a bar of 11% and 64% for predicting no change", "least_change_taken_as_resolved": "26%"}, "refractive index": {"bar": "missed, with an error in a change of 4.1% among films, against a bar of 3.5% and 19% for predicting no change", "least_change_taken_as_resolved": "7%"}, "dielectric constant κ": {"bar": "missed, with an error in a change of 37% (45% among films), against a bar of 15% and 90% for predicting no change", "least_change_taken_as_resolved": "57%"}, "Tauc gap": {"bar": "missed, with an error in a change of 23%, against a bar of 9% and 39% for predicting no change", "least_change_taken_as_resolved": "26%"}, "mean bond length": {"bar": "missed, with an error in a change of 2.7% among films, against a bar of 2% and 22% for predicting no change", "least_change_taken_as_resolved": "4%"}, "mean coordination number": {"bar": "missed, with an error in a change of 13% (15% among films), against a bar of 10% and 69% for predicting no change", "least_change_taken_as_resolved": "17%"}}}, "atoms_in_the_cell": {"Al": 30, "Li": 16, "O": 53}, "density_g_per_cm3": 2.678, "youngs_modulus_gpa": 112.511, "mean_coordination": 4.065, "mean_bond_length_angstrom": 1.843, "formation_energy_ev_per_atom": -3.005, "bulk_modulus_gpa": 84.841, "shear_modulus_gpa": 43.985, "failures": [], "structure_from_the_learned_potential": {"cubic_cell_side_angstrom": 10.31, "positions_angstrom": {"Al": [[0.071, 0.308, 5.261], [4.65, 2.458, 4.693], [7.994, 10.063, 8.376], [2.712, 0.253, 3.06], [8.594, 7.975, 6.584], [4.899, 3.741, 7.213], [9.137, 0.076, 2.52], [5.933, 7.238, 4.855], [6.453, 3.293, 2.188], [0.922, 1.894, 1.026], [8.868, 2.751, 4.3], [6.18, 0.028, 3.394], [0.69, 1.086, 8.22], [2.326, 3.664, 9.574], [6.617, 6.263, 2.099], [1.473, 6.773, 9.572], [2.609, 8.886, 7.67], [9.576, 7.26, 1.675], [6.814, 1.584, 6.12], [2.969, 8.237, 4.758], [7.16, 4.379, 9.741], [0.779, 4.579, 3.059], [4.525, 7.788, 9.721], [4.811, 2.683, 9.948], [5.644, 0.401, 0.595], [3.042, 5.351, 4.938], [0.853, 6.567, 6.311], [6.524, 6.304, 7.754], [4.758, 8.542, 2.263], [8.508, 1.574, 10.168]], "Li": [[5.898, 4.665, 4.74], [9.173, 3.914, 1.565], [1.068, 3.328, 5.849], [4.554, 5.453, 0.432], [0.363, 8.454, 4.069], [3.436, 3.561, 2.437], [9.788, 4.651, 9.292], [2.519, 0.74, 5.632], [8.026, 4.47, 6.78], [8.891, 5.761, 4.3], [2.975, 6.599, 2.11], [5.027, 0.162, 7.884], [2.793, 0.287, 10.019], [2.589, 5.241, 7.752], [7.348, 8.887, 0.825], [8.635, 7.095, 9.555]], "O": [[3.603, 3.671, 0.504], [8.542, 3.33, 10.114], [4.491, 0.997, 9.654], [5.922, 3.509, 8.859], [0.77, 1.429, 6.478], [8.024, 3.254, 2.875], [9.793, 8.785, 2.485], [9.636, 1.12, 1.148], [3.014, 7.057, 0.064], [1.64, 7.327, 7.806], [8.028, 2.82, 5.854], [7.273, 0.265, 9.941], [7.428, 10.237, 2.216], [4.155, 8.813, 8.419], [5.191, 3.51, 3.326], [5.388, 8.862, 0.558], [6.959, 0.201, 7.104], [5.477, 6.444, 9.142], [5.186, 2.14, 6.516], [1.533, 7.283, 4.884], [2.143, 0.798, 1.508], [0.771, 3.482, 1.686], [9.952, 5.868, 2.669], [6.059, 2.172, 0.912], [6.54, 4.763, 1.097], [9.534, 9.185, 5.768], [8.424, 8.399, 8.289], [7.853, 7.16, 1.233], [1.372, 10.122, 4.207], [4.805, 0.146, 2.268], [6.091, 4.99, 6.682], [1.769, 5.084, 6.174], [6.201, 1.312, 4.484], [9.312, 1.043, 4.031], [0.018, 7.128, 0.1], [3.162, 8.704, 3.041], [1.33, 5.042, 9.226], [5.814, 8.671, 3.822], [3.118, 9.341, 6.074], [7.944, 5.52, 8.631], [3.305, 1.541, 4.135], [9.292, 0.955, 8.659], [4.058, 4.026, 5.507], [10.265, 3.797, 4.414], [4.937, 6.78, 1.975], [2.459, 5.058, 3.295], [4.164, 6.825, 5.005], [6.845, 7.482, 6.373], [1.676, 10.038, 8.562], [3.446, 3.636, 8.228], [6.881, 6.09, 3.863], [1.248, 2.231, 9.555], [9.423, 6.441, 6.222]]}}, "structure_relaxed_by_dft": {"cubic_cell_side_angstrom": 10.312, "positions_angstrom": {"Al": [[0.074, 0.313, 5.258], [4.651, 2.462, 4.699], [7.994, 10.064, 8.386], [2.72, 0.252, 3.056], [8.591, 7.983, 6.583], [4.9, 3.743, 7.215], [9.137, 0.085, 2.518], [5.928, 7.241, 4.857], [6.455, 3.292, 2.186], [0.924, 1.89, 1.025], [8.872, 2.756, 4.299], [6.177, 0.03, 3.392], [0.686, 1.088, 8.226], [2.323, 3.668, 9.577], [6.619, 6.263, 2.094], [1.472, 6.777, 9.573], [2.619, 8.884, 7.667], [9.584, 7.264, 1.673], [6.812, 1.576, 6.119], [2.963, 8.242, 4.757], [7.158, 4.379, 9.74], [0.786, 4.583, 3.061], [4.528, 7.782, 9.733], [4.806, 2.68, 9.943], [5.644, 0.402, 0.596], [3.051, 5.349, 4.943], [0.852, 6.566, 6.312], [6.526, 6.31, 7.757], [4.758, 8.543, 2.265], [8.502, 1.577, 10.175]], "Li": [[5.906, 4.665, 4.739], [9.185, 3.925, 1.558], [1.082, 3.327, 5.855], [4.556, 5.439, 0.446], [0.348, 8.452, 4.069], [3.431, 3.54, 2.443], [9.778, 4.644, 9.254], [2.532, 0.743, 5.637], [8.034, 4.476, 6.776], [8.889, 5.762, 4.301], [2.97, 6.604, 2.108], [5.024, 0.161, 7.877], [2.796, 0.25, 10.026], [2.604, 5.258, 7.754], [7.355, 8.889, 0.824], [8.634, 7.095, 9.565]], "O": [[3.599, 3.663, 0.506], [8.542, 3.334, 10.113], [4.491, 0.993, 9.653], [5.924, 3.504, 8.858], [0.763, 1.434, 6.481], [8.027, 3.264, 2.875], [9.783, 8.792, 2.482], [9.635, 1.126, 1.149], [3.012, 7.061, 0.071], [1.644, 7.327, 7.807], [8.03, 2.814, 5.854], [7.273, 0.261, 9.95], [7.426, 10.247, 2.217], [4.154, 8.812, 8.435], [5.198, 3.508, 3.329], [5.39, 8.863, 0.564], [6.959, 0.198, 7.111], [5.483, 6.443, 9.151], [5.19, 2.142, 6.518], [1.526, 7.294, 4.889], [2.135, 0.781, 1.504], [0.784, 3.476, 1.694], [9.962, 5.871, 2.662], [6.057, 2.172, 0.912], [6.538, 4.761, 1.095], [9.522, 9.197, 5.759], [8.417, 8.398, 8.29], [7.86, 7.153, 1.232], [1.381, 10.122, 4.214], [4.797, 0.145, 2.27], [6.087, 4.997, 6.686], [1.775, 5.089, 6.173], [6.195, 1.313, 4.484], [9.325, 1.054, 4.024], [0.019, 7.141, 0.098], [3.161, 8.704, 3.042], [1.328, 5.046, 9.225], [5.815, 8.673, 3.823], [3.141, 9.339, 6.075], [7.946, 5.519, 8.631], [3.303, 1.551, 4.126], [9.294, 0.952, 8.672], [4.061, 4.024, 5.512], [10.267, 3.805, 4.414], [4.939, 6.783, 1.976], [2.465, 5.058, 3.301], [4.161, 6.827, 5.005], [6.845, 7.483, 6.373], [1.677, 10.04, 8.546], [3.45, 3.638, 8.234], [6.881, 6.098, 3.862], [1.247, 2.232, 9.557], [9.42, 6.448, 6.221]]}}, "run_times": ["melt and quench on the learned potential PET-MAD-S 1.6 (with VASP's single points, to correct its pressure), 6 runs (99 to 100 atoms): 3,180 to 6,664 s each on 4 vCPUs (AMD EPYC, Intel Xeon).", "r²SCAN+rVV10 relaxation in VASP, 6 runs (99 to 100 atoms): 237 to 460 s each on 16 vCPUs (AMD EPYC, Intel Xeon).", "r²SCAN response to a field in VASP, 4 runs (99 to 100 atoms): 668 to 732 s each on 16 vCPUs (AMD EPYC, Intel Xeon).", "r²SCAN+rVV10 force constants in VASP, 4 runs (99 to 100 atoms): 411 to 648 s each on 16 vCPUs (AMD EPYC, Intel Xeon).", "r²SCAN+rVV10 elastic constants in VASP, 6 runs (99 to 100 atoms): 568 to 1,520 s each on 16 vCPUs (AMD EPYC).", "HSE06 levels in VASP, 4 runs (99 to 100 atoms): 69 to 131 s each on 16 vCPUs (AMD EPYC, Intel Xeon).", "r²SCAN optical spectrum in VASP, 4 runs (99 to 100 atoms): 365 to 570 s each on 16 vCPUs (AMD EPYC, Intel Xeon)."]}